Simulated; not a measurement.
{"formula": "V3Au", "space_group": "Pm-3n", "property": "surface energy and work function", "of": {"face": "(1 0 0)", "terminations": ["V2Au, with V at 1.22 Å beneath it as cut", "V, with V2Au at 1.22 Å beneath it as cut"]}, "method": {"name": "r²SCAN on a slab", "program": "dft", "known_error": "In our r²SCAN tests on four faces of Fe and Ni, work functions were 0.25 to 1.0 eV too low, and Fe's mean surface energy matched measurement; other magnets' are untested."}, "notes": ["The slab was started in the crystal's magnetic order, and no other was tried at the face.", "The surface stress is rough: in our test on one face of a metal, it went from 0.8 to 1.9 N/m with the mesh and the thickness.", "The moments are sizes, for each element's outermost atoms, however deep those lie. Each is within a sphere whose radius is about 0.4 of its atom's shortest bond, so a change in that bond at the face changes the value by that alone.", "The cut breaks 37.7 V–V (2.44 to 3.00 Å) and 25.2 V–Au (2.72 to 2.74 Å) bonds per nm², for the two new faces together.", "The slab's two sides differ, so its energy and stress are their means, and any pair of numbers is in the order of the terminations.", "The slab is bare and stoichiometric. A learned potential (PET-OMat) chose its cut and starting positions, from which r²SCAN relaxed it, with its middle held. A reconstruction may have been missed, and no other thickness was tried.", "The values leave out spin–orbit coupling.", "The remaining notes are on the crystal's structure and ground state.", "r²SCAN can give a metal moments that are too large, or that the real one lacks, and can choose the wrong order."], "caution": "The crystal's structure or ground state is in some doubt; see the notes after the results.", "values": {"mean_surface_energy_J_per_m2": 2.35, "work_function_eV": [4.36, 3.92], "mean_tensile_surface_stress_averaged_over_directions_N_per_m": 1.0, "outer_atoms_move_out_from_slab_middle_A": [{"V": {"least": -0.22, "greatest": 0.02}, "Au": 0.04}, {"V": -0.11}], "moment_within_spheres_of_topmost_atoms_μB": [{"V": 1.7}, {"V": 1.73}], "their_moment_within_spheres_in_the_crystal_μB": [{"V": 1.15}, {"V": 1.15}]}, "structure": {"cell": {"a": 4.884}, "sites": [["V", "6c", 0.25, 0, 0.5], ["Au", "2a", 0, 0, 0]], "relaxed_in": "r²SCAN", "starting_structure": "a calculated one from the Materials Project", "slab": {"atoms": 24, "thickness_A": 14.7, "surface_cell": {"a": 4.88, "b": 4.88, "gamma": 90.3}}}, "ground_state": {"method": "r²SCAN", "program": "dft", "energy_above_hull_meV_per_atom": 0, "magnetic_order": "antiferromagnetic"}, "notes_on_the_results": {"notes": ["Another cut of this face gives 2.37 J/m², as the mean of its two sides.", "Another cut of this face gives 2.4 J/m².", "The remaining notes are on the crystal's structure and ground state.", "In its magnetic order, a distortion strains the crystal by up to 0.6%, which is averaged out in the structure that is given."]}, "run_times": {"this_property": ["The learned potential PET-OMat, first guess at the structure, which DFT may not use (8 atoms): 7 s on 4 vCPUs (Intel Xeon).", "The learned potential PET-OMat, screening and relaxations of candidate slabs, 3 runs (at most 96 atoms): from 33 s (1 face) to 93 s (8 faces) on 16 vCPUs (Intel Xeon), summing to 3.1 min.", "r²SCAN relaxation in a fixed cell, 6 runs (spin-polarised, cell with vacuum): from 13 min (32 atoms, 36 k-points, 5 steps) to 2.1 h (48 atoms, 36 k-points, 7 steps) on 16 vCPUs (AMD EPYC), summing to 5.9 h.", "r²SCAN single point, 10 runs (spin-polarised): from 2.2 min (8 atoms, 2,016 k-points) to 22 min (24 atoms, 144 k-points, cell with vacuum) on 16 vCPUs, summing to 1.7 h.", "r²SCAN single point (48 atoms, 72 k-points, spin-polarised, cell with vacuum): 15 min on 32 vCPUs (AMD EPYC).", "r²SCAN relaxation in a fixed cell, unfinished (64 atoms, 24 k-points, spin-polarised, cell with vacuum): 7.0 h on 16 vCPUs (Intel Xeon).", "Together these used 242 vCPU-hours.", "These runs were for 7 cuts of its faces together."]}}